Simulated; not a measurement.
{"formula": "AgIO3", "space_group": "Pbca", "property": "refractive index and optical absorption", "method": {"name": "r²SCAN+rVV10 by independent particles, moved to HSE06's gap, without excitons, local fields, phonons or spin–orbit coupling", "program": "dft", "known_error": "In our tests on 54 crystals with direct gaps over 1.2 eV, it missed the refractive index measured below the gap by 3% on average, while Abbe numbers were about a quarter too high, and absorption near the edge was often only half the measured."}, "notes": ["Local fields would lower the index and the absorption most for light polarised perpendicular to its layers. In our tests on four layered semiconductors, that index less the one within the layers was 0.2 to 0.6 too high, so a large birefringence may be half the real one, and a small one many times too small or of the wrong sign. If p, d or f levels of I form a band edge, spin–orbit coupling mixes them, which can brighten a weak or forbidden transition, though not one that parity forbids, and can shrink the spread between polarisations.", "The onsets share the error of HSE06's gap. In our tests on 80 compounds of Cu or Ag, HSE06 missed the measured gap by 0.35 eV on average, and was usually too narrow.", "The remaining notes are on the crystal's structure and ground state.", "r²SCAN+rVV10 puts Cu's and Ag's filled d levels too high, so such a compound's gap is typically 0.8 to 1.5 eV too narrow, and can close."], "structure": {"cell": {"a": 5.367, "b": 7.411, "c": 15.127}, "sites": [["Ag", "8c", 0.2398, 0.1542, 0.2109], ["I", "8c", 0.2243, 0.5969, 0.9189], ["O", "8c", 0.0134, 0.7099, 0.4137], ["O", "8c", 0.0164, 0.5777, 0.0878], ["O", "8c", 0.1718, 0.0968, 0.8037]], "relaxed_in": "r²SCAN+rVV10", "starting_structure": "a measured one from the Crystallography Open Database"}, "values": {"refractive_index_at_long_wavelengths": 2.12, "electronic_permittivity": 4.49, "refractive_index_at_589_nm": 2.19, "refractive_index_at_589_nm_by_polarisation": {"along a": 2.14, "along b": 2.24, "along c": 2.18}, "birefringence_at_long_wavelengths": 0.094, "birefringence_at_589_nm": 0.104, "abbe_number": 23, "onset_of_direct_absorption_at_1_per_μm_eV": 3.97, "onset_above_band_gap_eV": 0.14, "onset_of_direct_absorption_at_10_per_μm_eV": 4.44, "direct_absorption_at_589_nm_per_μm": 0, "efficiency_of_an_ideal_solar_cell_0.5_μm_thick_by_direct_absorption_percent": 0.0}, "ground_state": {"method": "r²SCAN+rVV10", "program": "dft", "energy_above_hull_meV_per_atom": 0, "magnetic_order": "none"}, "notes_on_the_results": {"notes": ["Every transition is moved up by 1.19 eV, which makes the least direct gap 3.90 eV, as in HSE06. The band gap in HSE06 is 3.83 eV, and without phonons nothing is absorbed between the two.", "The transition across r²SCAN+rVV10's least direct gap, at Γ, is weak: its Kane energy 2|p|²/m is 0.02 eV, as a mean over polarisations (0.00 along a, 0.00 along b and 0.07 along c). That is summed over the 2 transitions within about 0.03 eV of the lowest. The first transition at that point whose mean Kane energy is 1 eV or more lies 1.56 eV higher.", "Some polarisation reaches 1 per μm at 3.96 eV, and at 4.31 eV all of them do, a spread of 0.35 eV. By axis, it is first reached at 4.31 eV along a, 3.96 eV along b and 3.96 eV along c.", "Up to 11 eV, the mean ε₂, smoothed by 0.1 eV, has a peak of 6.0 at 7.1 eV.", "Spin–orbit coupling, which is left out, narrows the band gap by 0.05 eV, but hardly changes the least direct one.", "The remaining notes are on the crystal's structure and ground state.", "Its volume ends 6% smaller than in the measured structure from which it began. The calculation leaves out thermal and zero-point expansion.", "The crystal's relaxation began in space group Pca2_1 with 40 atoms in the primitive cell, and ended within 0.03 Å of the higher symmetry of space group Pbca."]}, "run_times": {"this_property": ["HSE06 single point with band energies (40 atoms, 18 k-points, bands at 7 k-points): 60 s on 32 vCPUs (AMD EPYC).", "r²SCAN+rVV10 single point with independent-particle optics (40 atoms, 36 k-points, 18-point k-mesh for the optics, 342 bands, k·p interpolation between the k-points): 74 s on 16 vCPUs (AMD EPYC).", "r²SCAN+rVV10 single point with independent-particle optics (40 atoms, 36 k-points, 1 k-point for the optics, 64 empty bands): 66 s on 16 vCPUs (AMD EPYC).", "Together these used 69 vCPU-minutes."]}}